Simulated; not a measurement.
{"formula": "Al2TeO6", "space_group": "P4_2/mnm", "property": "Seebeck coefficient against doping and temperature", "of": {"carriers": "holes"}, "method": {"name": "Boltzmann equation at a constant relaxation time, on HSE06's bands with spin–orbit coupling, as our own script fitted them to its levels and r²SCAN's", "program": "The DFT code and BoltzTraP2 26.3.1", "known_error": "In our only tests with gaps over 1 eV in r²SCAN, on three oxides and TiCoSb, whose gaps reach 2.2 eV, it fell short of all 14 measured coefficients, typically by a third. Our checks add no k-points between the lines that a note describes, so a value can occasionally be off by several times what they show, above all where many bands cross near an edge, as in a supercell."}, "notes": ["Each mass is that of one parabolic band with as many holes and the same conductivity or Seebeck coefficient.", "The values without an axis are for grains of all orientations side by side.", "While one sign of carrier conducts, the coefficient depends on how the relaxation time changes with energy, and not on its length. The second set of values has scattering in proportion to the density of states, which in doped crystals missed measurements by more, nearly always falling short, and sometimes had the wrong sign.", "The highest power factor is sought among the dopings of 10¹⁷ to 10²¹ per cm³ that give the coefficient the carriers' own sign, and leave the Fermi level within 0.5 eV of the gap.", "Doping only moves the Fermi level in the static crystal's bands, which is crude at 10²¹ per cm³. Phonon drag and polarons are left out, and whether the crystal can be so doped or so heated isn't calculated.", "The remaining notes are on the crystal's structure and ground state.", "The gap in r²SCAN is typically 20 to 30% too narrow, by our tests."], "values": {"net_doping_per_cm3": [1e+18, 1e+19, 1e+20, 1e+21], "seebeck_coefficient_microvolt_per_K": {"300 K": [530, 333, 151, 44], "600 K": [622, 424, 233, 83], "900 K": [678, 480, 286, 118]}, "seebeck_coefficient_with_scattering_by_density_of_states_microvolt_per_K": {"300 K": [483, 287, 112, 20], "600 K": [569, 372, 182, 40], "900 K": [620, 422, 228, 63]}, "seebeck_coefficient_by_axis_microvolt_per_K": {"a": {"300 K": [530, 333, 151, 42], "600 K": [622, 424, 232, 81], "900 K": [677, 479, 284, 115]}, "c": {"300 K": [null, null, 151, null], "600 K": [624, 426, 235, 87], "900 K": [683, 485, 290, 125]}}, "conductivity_over_relaxation_time_1e18_per_ohm_m_s": {"300 K": [0.021, 0.21, 2.0, 17], "600 K": [0.02, 0.2, 1.9, 17], "900 K": [0.018, 0.18, 1.8, 16]}, "conductivity_over_relaxation_time_by_axis_1e18_per_ohm_m_s": {"a": {"300 K": [0.023, 0.23, 2.2, 19], "600 K": [0.022, 0.22, 2.1, 18], "900 K": [0.02, 0.2, 2.0, 17]}, "c": {"300 K": [null, null, 1.6, 14], "600 K": [0.015, 0.15, 1.5, 14], "900 K": [0.015, 0.15, 1.4, 13]}}, "fermi_level_below_the_valence_band_top_eV": {"300 K": [-0.09, -0.03, 0.05, 0.24], "600 K": [-0.25, -0.13, 0.01, 0.23], "900 K": [-0.42, -0.24, -0.05, 0.21]}, "conductivity_mass_in_electron_masses": {"300 K": [1.4, 1.4, 1.4, 1.6], "600 K": [1.4, 1.4, 1.5, 1.7], "900 K": [1.5, 1.5, 1.6, 1.8]}, "seebeck_mass_in_electron_masses": {"300 K": [1.3, 1.3, 1.3, 1.5], "600 K": [1.4, 1.4, 1.4, 1.4], "900 K": [1.4, 1.4, 1.4, 1.5]}, "highest_power_factor_over_relaxation_time_1e10_W_per_m_K2_s": {"300 K": 4.7, "600 K": 13, "900 K": 23}, "doping_at_that_power_factor_per_cm3": {"300 K": 1e+20, "600 K": 4e+20, "900 K": 7e+20}, "seebeck_coefficient_at_that_power_factor_microvolt_per_K": {"300 K": 136, "600 K": 136, "900 K": 142}, "gap_of_these_bands_eV": 4.24}, "structure": {"cell": {"a": 4.455, "c": 8.724}, "sites": [["Al", "4e", 0, 0, 0.335], ["Te", "2a", 0, 0, 0], ["O", "4f", 0.3066, 0.3066, 0], ["O", "8j", 0.3038, 0.3038, 0.332]], "relaxed_in": "r²SCAN", "starting_structure": "a guess, made by putting other elements into another crystal's structure, and relaxing or resizing it with learned potentials"}, "ground_state": {"method": "r²SCAN", "program": "dft", "energy_above_hull_meV_per_atom": 0, "magnetic_order": "none"}, "notes_on_the_results": {"notes": ["The bands are r²SCAN's, corrected by a fit to HSE06's own levels at 40 k-points. Near the edges the fit misses a point that is left out of it by about 1 meV, on average.", "The bands have a gap of 4.24 eV, against a gap of 3.07 eV in r²SCAN with spin–orbit coupling.", "Within 0.3 eV of their top, the valence bands have maxima at Γ (one valley).", "The sums count the calculated bands' states within 1.2 eV of the band edges, with BoltzTraP2's limit on the Fermi function's argument (fd._FD_XMAX) set to 60. For the second set, our script finds the mean squared velocity at each energy in bins of 0.005 meV, on up to eight randomly shifted k-meshes.", "BoltzTraP2 interpolated the bands from 176 k-points that symmetry leaves distinct, and misses further points near the edges by about 1 meV. The crystal's lattice planes lie up to 8.7 Å apart, so each k-point near a band edge was put on a line of 12 across the zone, at right angles to those planes. As a check, the sums were repeated with lines of half as many, and with a Fourier series that is smoother from one line to the next, each time with other random shifts. That changes the given tables of Seebeck coefficients and conductivities by 5% or less, with a coefficient's size taken as at least 86 μV/K and at most 500. Any that it changes by over 5%, or doesn't give, is null, as is an axis's coefficient wherever its conductivity is. So is any mass or power factor that rests on one, or itself changes by over 10%, or whose best doping isn't settled."]}, "run_times": {"this_property": ["r²SCAN+SOC single point with band energies, 4 runs (18 atoms, 75 k-points): from 7 s (bands at 22 k-points) to 16 s (bands at 32 k-points) on 16 vCPUs (AMD EPYC), summing to 46 s.", "Gaussian-process model of a hybrid's correction to the bands, 3 runs: 1 s each on 4 vCPUs (Intel Xeon), summing to 3 s.", "HSE06+SOC single point with band energies, 2 runs (18 atoms, 32 k-points, light settings): 65 s (bands at 12 k-points) and 70 s (bands at 18 k-points) on 16 vCPUs (AMD EPYC).", "r²SCAN+SOC single point with band energies (18 atoms, 75 k-points, bands at 105 k-points): 52 s on 16 vCPUs (Intel Xeon).", "BoltzTraP2, band interpolation and Boltzmann transport, 3 runs (18 atoms, 8 bands): from 11 s to 16 s (both of those: 176 irreducible k-points) on 4 vCPUs (AMD EPYC), summing to 42 s.", "BoltzTraP2, band interpolation and search for valleys (18 atoms, 8 bands, 77 irreducible k-points): 2 s on 4 vCPUs (AMD EPYC).", "Together these used 65 vCPU-minutes."]}}